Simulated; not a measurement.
{"formula": "Li2FeBr4", "space_group": "Cmmm", "property": "band gap and magnetic moments under pressure", "method": {"name": "r²SCAN+U (U = 2.5 eV on Fe), from cells of slightly less and more volume with the shape and atoms relaxed, at 0 K", "program": "dft", "known_error": "In our tests of r²SCAN on nine mostly stiff crystals without moments, the gap's dE/d ln V was on average 1.0 eV from the measured one and its dE/dP 7 meV per GPa, though a soft crystal's error per GPa can be many times that, and those tests say nothing of a magnet's slopes."}, "notes": ["The remaining notes are on the crystal's structure and ground state.", "In our tests on five chlorides and bromides, the gap in r²SCAN with a U was up to 1.5 eV too narrow.", "r²SCAN+U can choose the wrong magnetic order, or give one to a crystal that really has none."], "caution": "Some of these results are doubtful; see the notes after them.", "values": {"gap_slope_with_pressure_meV_per_GPa": -14.1, "gap_slope_with_log_volume_eV": 0.31, "least_direct_gap_slope_with_log_volume_eV": 0.4, "log_moment_slope_with_log_volume": 0.01, "hydrostatic_bulk_modulus_GPa": 22.1}, "structure": {"cell": {"a": 7.832, "b": 10.814, "c": 3.877}, "sites": [["Li", "4e", 0.25, 0.25, 0], ["Fe", "2c", 0.5, 0, 0.5], ["Br", "4g", 0.2649, 0, 0], ["Br", "4j", 0, 0.2579, 0.5]], "relaxed_in": "r²SCAN+U (U = 2.5 eV on Fe)", "starting_structure": "a calculated one from the Materials Project"}, "ground_state": {"method": "r²SCAN+U", "program": "dft", "energy_above_hull_meV_per_atom": 2, "band_gap_eV": 3.34, "magnetic_order": "antiferromagnetic"}, "notes_on_the_results": {"notes": ["With 2% less and more volume (steps of 0.02 in ln V), and the shape and atoms relaxed, in the same magnetic order, the pressure changes by +0.47 and −0.42 GPa, which is a bulk modulus of 22.1 GPa. Each 1% of volume changes a by 0.46%, b by 0.29% and c by 0.25%.", "The r²SCAN+U gap changes by −6 meV when squeezed and by +6 meV when stretched, so dE/d ln V is 0.31 eV and dE/dP is −14.1 meV per GPa.", "The least direct gap changes by −9 meV when squeezed and by +7 meV when stretched, so its dE/d ln V is 0.40 eV and its dE/dP is −18.1 meV per GPa.", "The integral of the spin density's size, which is 0.57 μB per atom, changes by −0.02% when squeezed and by +0.02% when stretched, so d ln m/d ln V is 0.01.", "A slope of under 1 eV in the volume is within the method's error, so even its sign is unsure."]}, "run_times": {"this_property": ["r²SCAN+U relaxation in a fixed cell, 6 runs (14 atoms, 120 k-points, spin-polarised): from 11 s (1 step) to 25 s (3 steps) on 16 vCPUs (AMD EPYC), summing to 1.8 min.", "r²SCAN+U single point with band energies, 3 runs (14 atoms, 120 k-points, bands at 42 k-points, spin-polarised): 15 to 17 s each on 16 vCPUs (AMD EPYC), summing to 48 s.", "Together these used 42 vCPU-minutes."]}}